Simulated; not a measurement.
{"formula": "Sc5InGa3", "space_group": "P6_3/mcm", "property": "magnetic ground state among collinear orders", "method": {"name": "r²SCAN", "program": "dft", "known_error": "On metals with no moment on V to Ni or in an f shell in our tests, it told rightly whether a magnet has a net moment or is an antiferromagnet in 4 of 7, gave moments to 7 of 18 that have no magnetic order, and made weak magnets' moments several times too large. Its competing phases and elements may have used any of our builds. Put on one zero, their energies agreed within 0.13 meV per atom in nine of ten, but about one magnetic run in fifty ended in another state."}, "notes": ["The moments are spins alone, and a site's is that within a sphere whose radius is about 0.4 of its atom's shortest bond.", "A label such as Sc1 counts that element's sites, in the structure's order.", "The polarisation is averaged over about 0.1 eV."], "caution": "Some of these results are doubtful; see the notes after them.", "values": {"magnetic_order": "ferromagnetic", "kind_of_order_is_decided_in_this_method": false, "net_moment_μB_per_formula_unit": 0.83, "magnetisation_T": 0.053, "site_moments_μB": {"Sc1": 0.17, "Sc2": 0.07}, "spin_polarisation_at_fermi_level_percent": 27, "list_of_orders": [{"order": "parallel spins", "energy_meV_per_magnetic_atom": 0}, {"order": "spins opposed in none of the Sc1–Sc1 pairs at 3.03 Å and 1/3 at 4.83 Å", "energy_meV_per_magnetic_atom": 0.0}, {"order": "spins opposed in half of the Sc1–Sc1 pairs at 3.03 Å and none at 4.83 Å", "energy_meV_per_magnetic_atom": 0.3}, {"order": "no moments", "energy_meV_per_magnetic_atom": 2.4}]}, "structure": {"cell": {"a": 8.37, "c": 6.059}, "sites": [["Sc", "4d", "1/3", "2/3", 0], ["Sc", "6g", 0.3015, 0, 0.25], ["In", "2b", 0, 0, 0], ["Ga", "6g", 0.6318, 0, 0.25]], "relaxed_in": "r²SCAN", "starting_structure": "a calculated one from the Alexandria database"}, "ground_state": {"method": "r²SCAN", "program": "dft", "energy_above_hull_meV_per_atom": 74}, "notes_on_the_results": {"notes": ["By their coarse meshes of k-points, the list's energies can be several meV off.", "The magnetic order is undecided, since the lowest states are too close to rank with confidence. One of them has opposed spins and no net moment, and the values are for another. DFT often gives a metal weak moments that the real one lacks, so this one's may not be real.", "This is the lowest state found from 14 collinear starts. The list's distances and energies, per magnetic atom, are from rougher runs with fewer k-points, on the structure relaxed from parallel spins. With the full k-points, and relaxed only where that promised a gain, the best other state of short period lies 0.8 meV per magnetic atom higher. An order that turns over less often, as with two layers up and two down, or unevenly, as with one spin in four, lies closer to parallel spins, at +0.5 meV per magnetic atom with the full k-points, but isn't counted as the best other state. The atoms that count as magnetic here are 2/5 of the Sc."]}}